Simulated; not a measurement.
{"formula": "HoCoO3", "space_group": "Pnma", "property": "relaxed structure and ground state", "method": {"name": "PBE", "program": "VASP 6.6.1", "in_general": "The crystal is relaxed with density functional theory in VASP, a plane-wave PAW code, using PBE, a GGA functional, with spin. DFT starts from a learned potential's guess (PET-MAD or PET-OMat) where that lies near the starting structure, and from the starting structure too where the guess goes far. A few collinear magnetic orders are tried wherever a moment survives, and the relaxation keeps the starting symmetry unless such an order lowers it. All this is at 0 K, for perfectly ordered crystals, without zero-point energy, spin–orbit coupling, a Hubbard U or long-range dispersion forces. VASP gives the energies, forces and stresses, and our own optimiser moves the atoms and the cell, with the stress corrected for the finite cutoff.", "caveats": ["Holding 4f in the core can leave false steps in formation energy against La and Lu, which keep it in the valence. We haven't measured them in PBE. A frozen 4f shell overstates the lanthanides' contraction. In our r²SCAN tests against measured cells, insulators' volumes were typically 2% too large with Pr or Nd and 1 to 2% too small with Dy to Tm, against 0.5% too large with Y, La or Lu.", "Our PAW files hold the 4f electrons of Ho in the core, as those of a trivalent ion, so its 4f moments and levels are left out unless a method treats that shell by name."]}, "notes": ["Ho is calculated as trivalent, with its 4f electrons held in the core, so their moment and levels are left out.", "Holding 4f in the core can leave false steps in formation energy against La and Lu, which keep it in the valence. We haven't measured them in PBE. A frozen 4f shell overstates the lanthanides' contraction. In our r²SCAN tests against measured cells, insulators' volumes were typically 2% too large with Pr or Nd and 1 to 2% too small with Dy to Tm, against 0.5% too large with Y, La or Lu."], "structure": {"cell": {"a": 5.498, "b": 7.377, "c": 5.127}, "sites": [["Ho", "4c", 0.077, 0.25, 0.4776], ["Co", "4a", 0, 0, 0], ["O", "4c", 0.4693, 0.25, 0.6052], ["O", "8d", 0.1972, 0.552, 0.6898]], "relaxed_in": "PBE", "starting_structure": "a measured one from the Crystallography Open Database", "before_relaxation": {"space_group": "Pnma", "cell": {"a": 5.416, "b": 7.375, "c": 5.144}, "sites": [["Ho", "4c", 0.068, 0.25, 0.482], ["Co", "4a", 0, 0, 0], ["O", "4c", 0.4747, 0.25, 0.5957], ["O", "8d", 0.1999, 0.5485, 0.6952]]}}, "values": {"volume_Å3_per_atom": 10.4, "density_g_per_cm3": 8.68, "formation_energy_eV_per_atom": -2.3, "band_gap_eV": 0.38, "least_direct_gap_eV": 0.38, "magnetic_order_without_4f_moments": "none"}, "measured": ["Measured at an unlisted temperature: a = 5.416 Å, b = 7.375 Å and c = 5.144 Å (Alonso et al., Journal of Materials Chemistry 16, 1555, 2006; COD 7221402). The relaxed volume is 1.2% larger. In the measured cell, the relaxed fractional coordinates put every atom within 0.06 Å of its measured place."], "notes_on_the_results": {"notes": ["Relaxed HoCoO₃: space group Pnma, 20 atoms in the primitive cell, 10.40 Å³ per atom, 8.68 g/cm³", "Neighbours: Ho has 8 O at 2.22 to 2.57 Å [1 more O at 3.05 Å]. Co has 6 O (2 at 1.93, 2 at 1.96 and 2 at 1.97 Å) [CoO₆ octahedron]. O1 has 2 Co at 1.93 Å (146° apart) and 2 Ho at 2.22 and 2.25 Å. O2 has 2 Co at 1.96 and 1.97 Å (146° apart) and 3 Ho (1 at 2.27, 1 at 2.42 and 1 at 2.57 Å). The shortest Ho–Co distance is 2.97 Å, Ho–Ho 3.61 Å and Co–Co 3.69 Å.", "Formation energy: −2.300 eV per atom, from hcp Ho (space group P6_3/mmc), ferromagnetic hcp Co (space group P6_3/mmc) and O₂ molecules.", "Magnetism: no moments. No lower state came from starting with parallel or opposed spins. Ho's 4f moment is left out, since its 4f electrons are held in the core.", "Band gap (PBE): 0.38 eV, direct, at Γ."]}, "run_times": {"this_calculation": ["VASP, PBE single point, 11 runs: from 52 s (20 atoms, 24 k-points, spin-polarised, light settings) to 16 min (20 atoms, 72 k-points, spin-polarised, light settings) on 32 vCPUs, summing to 47 min.", "The learned potential PET-OMat, finite-difference Hessian to precondition DFT's relaxation, 5 runs (20 atoms): 8 to 9 s each on 4 vCPUs (Intel Xeon), summing to 43 s.", "VASP, PBE relaxation, 5 runs (20 atoms): from 3.0 min (72 k-points, 3 steps) to 23 min (90 k-points, spin-polarised, 9 steps) on 32 vCPUs, summing to 85 min.", "VASP, PBE single point with band energies (20 atoms, 96 k-points, bands at 139 k-points): 5.7 min on 32 vCPUs (AMD EPYC).", "Together these used 74 vCPU-hours."]}}